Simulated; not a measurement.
{"formula": "NdCo4B4", "space_group": "P4_2/n", "property": "plasma frequency and Fermi velocity", "method": {"name": "r²SCAN", "program": "Our DFT code and BoltzTraP2 26.3.1", "known_error": "In our tests on 28 metals, its plasma frequencies missed the measured ones by 13% in the median and were mostly too high, most of all in the magnets Fe and FeSn, at 1.7 and 2.6 times the measured."}, "notes": ["BoltzTraP2 interpolated the bands from 9716 irreducible k-points. The sums over the Fermi surface are at 300 K, without spin–orbit coupling, averaged over magnetic domains. The plasma frequency is Drude's, unscreened. All electrons are taken to have one mean free path λ, which isn't calculated. Correlations that make electrons heavier are left out.", "These are the figures of the magnetic order that is given, and can change much with that order.", "The remaining notes are on the crystal's structure and ground state.", "Nd is calculated as trivalent, with its 4f electrons held in the core, so their moment and levels are left out. Its PAW file is pslibrary's, regenerated with an added f projector that was set by agreement with VASP."], "caution": "The crystal's structure or ground state is in some doubt; see the notes after the results.", "values": {"plasma_frequency_eV": 1.53, "rms_fermi_velocity_1e5_m_per_s": 1.48, "resistivity_times_mean_free_path_1e-16_ohm_m2": 33.5, "lowest_plasma_frequency_eV": 1.25, "highest_plasma_frequency_eV": 1.98, "resistivity_times_mean_free_path_along_best_axis_1e-16_ohm_m2": 23.2, "resistivity_times_mean_free_path_along_worst_axis_1e-16_ohm_m2": 43.0}, "structure": {"origin_choice": 2, "cell": {"a": 7.038, "c": 3.764}, "sites": [["Nd", "2a", 0.25, 0.25, 0.25], ["Co", "8g", 0.1085, 0.6355, 0.1451], ["B", "8g", 0.0463, 0.9121, 0.1477]], "relaxed_in": "r²SCAN", "starting_structure": "a measured one from the Crystallography Open Database"}, "ground_state": {"method": "r²SCAN", "program": "our DFT code", "energy_above_hull_meV_per_atom": 0, "magnetic_order_without_4f_moments": "antiferromagnetic", "kind_of_order_is_decided_in_this_method": false}, "notes_on_the_results": {"notes": ["The plasma frequency is 1.25 eV in the ab plane and 1.98 along c, with a root mean square of 1.53. On their own k-mesh, these sums have 0.43 states per eV and atom at the Fermi level.", "The resistivity times λ is 43.0 × 10⁻¹⁶ Ω m² in the ab plane and 23.2 along c, with a harmonic mean of 33.5.", "The remaining notes are on the crystal's structure and ground state.", "Learned potentials relaxed some other structures of this formula and put them higher, and DFT didn't calculate them, so one may still be lower.", "The magnetic order is undecided, since the lowest states are too close to rank with confidence. DFT often gives a metal weak moments, outside its 4f shells, that the real one lacks, so this one's may not be real."]}, "run_times": {"this_property": ["Our DFT code, r²SCAN single point with band energies, 71 runs (36 atoms, 256 k-points, spin-polarised): from 2.1 min (bands at 60 k-points) to 5.0 min (bands at 256 k-points) on 16 vCPUs (AMD EPYC), summing to 4.4 h.", "BoltzTraP2, band interpolation and Boltzmann transport, 4 runs (36 atoms): from 4 s (22 bands, 60 irreducible k-points) to 11 s (24 bands, 1,277 irreducible k-points) on 4 vCPUs, summing to 24 s.", "BoltzTraP2, band interpolation and Boltzmann transport, 2 runs (36 atoms, 24 bands): 49 s (3,503 irreducible k-points) and 5.5 min (9,716 irreducible k-points) on 32 vCPUs (AMD EPYC).", "Together these used 74 vCPU-hours."]}}